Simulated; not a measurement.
{"formula": "CoNiP6", "space_group": "C2/m", "property": "plasma frequency and Fermi velocity", "method": {"name": "r²SCAN", "program": "The DFT code and BoltzTraP2 26.3.1", "known_error": "In our tests on 28 metals, its plasma frequencies missed the measured ones by 13% in the median and were mostly too high, most of all in the magnets Fe and FeSn, at 1.7 and 2.6 times the measured."}, "notes": ["BoltzTraP2 interpolated the bands from 242 irreducible k-points. The sums over the Fermi surface are at 300 K, without spin–orbit coupling. The plasma frequency is Drude's, unscreened. All electrons are taken to have one mean free path λ, which isn't calculated. Correlations that make electrons heavier are left out.", "The remaining notes are on the crystal's structure and ground state.", "r²SCAN puts the magnetic metals Cr, Fe and Co too low in energy beside many of their compounds, so one that has been made can seem unstable, most of all where that element is among its competing phases."], "values": {"plasma_frequency_eV": 2.52, "rms_fermi_velocity_1e5_m_per_s": 2.7, "resistivity_times_mean_free_path_1e-16_ohm_m2": 22.3, "lowest_plasma_frequency_eV": 2.13, "highest_plasma_frequency_eV": 2.75, "resistivity_times_mean_free_path_along_best_axis_1e-16_ohm_m2": 19.0, "resistivity_times_mean_free_path_along_worst_axis_1e-16_ohm_m2": 30.6}, "structure": {"cell": {"a": 10.921, "b": 7.734, "c": 7.74, "beta": 134.79}, "sites": [["Co", "4e", 0.25, 0.25, 0], ["Ni", "4f", 0.25, 0.25, 0.5], ["P", "4i", 0.1455, 0, 0.2897], ["P", "4i", 0.1509, 0, 0.0062], ["P", "8j", 0.0042, 0.3561, 0.8562], ["P", "8j", 0.1441, 0.1481, 0.6481]], "relaxed_in": "r²SCAN", "starting_structure": "a calculated one from the Alexandria database"}, "ground_state": {"method": "r²SCAN", "program": "dft", "energy_above_hull_meV_per_atom": 16, "magnetic_order": "none"}, "notes_on_the_results": {"notes": ["The plasma frequency is 2.75 eV at 3° from the normal to the ab plane, 2.66 along b and 2.13 at 3° from a, with a root mean square of 2.52. On their own k-mesh, these sums have 0.49 states per eV and atom at the Fermi level.", "The resistivity times λ is 19.0 × 10⁻¹⁶ Ω m² at 2° from the normal to the ab plane, 20.2 along b and 30.6 at 2° from a, with a harmonic mean of 22.3."]}, "run_times": {"this_property": ["r²SCAN single point with band energies, 3 runs (16 atoms, 192 k-points): from 9 s (bands at 86 k-points) to 23 s (bands at 320 k-points) on 16 vCPUs (AMD EPYC), summing to 53 s.", "BoltzTraP2, band interpolation and Boltzmann transport, 2 runs (16 atoms, 5 bands): 3 s (86 irreducible k-points) and 3 s (242 irreducible k-points) on 4 vCPUs (Intel Xeon).", "Together these used 15 vCPU-minutes."]}}